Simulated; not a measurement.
{"formula": "BaAg2SiTe2S2", "space_group": "C2", "property": "effective masses", "method": {"name": "r²SCAN+rVV10 without spin–orbit coupling or phonons, as the bare bands' conductivity masses, averaged over each edge's carriers at 300 K", "program": "The DFT code and BoltzTraP2 26.3.1", "known_error": "In our tests against HSE06 with spin–orbit coupling, r²SCAN's mean masses were 8% off for the electrons of 12 semiconductors and 13% off for the holes of nine, which were mostly too light."}, "notes": ["A carrier's mass is the harmonic mean over directions.", "The distance to the next band is the least at one k-point, among the states within 0.1 eV of the edge.", "Coordinates of k are in the reciprocal axes of the conventional cell.", "The remaining notes are on the crystal's structure and ground state.", "r²SCAN+rVV10 puts Cu's and Ag's filled d levels too high, so such a compound's gap is typically 0.6 to 1.1 eV too narrow, and can close."], "caution": "The crystal's structure or ground state is in some doubt; see the notes after the results.", "structure": {"cell": {"a": 10.878, "b": 7.215, "c": 7.08, "beta": 128.52}, "sites": [["Ag", "4c", 0.1823, 0, 0.2177], ["Ba", "2a", 0, 0.4875, 0], ["Si", "2b", 0, 0.0549, 0.5], ["Te", "4c", 0.1485, 0.8276, 0.8441], ["S", "4c", 0.1533, 0.2128, 0.4716]], "relaxed_in": "r²SCAN+rVV10", "starting_structure": "a calculated one from the Open Quantum Materials Database"}, "values": {"electron_mass_mₑ": 0.47, "electron_masses_by_direction_mₑ": {"at 8° from the normal to the bc plane": 0.37, "at 8° from c": 0.55, "along b": 0.56}, "electron_density_of_states_mass_mₑ": 0.47, "effective_density_of_conduction_states_at_300_K_per_cm3": 8.1e+18, "conduction_bottom_at": "zone-boundary point k = (1, 0, 0)", "distance_to_the_next_conduction_band_eV": 1.35, "hole_mass_mₑ": 0.39, "hole_masses_by_direction_mₑ": {"at 18° from c": 0.34, "along b": 0.37, "at 18° from the normal to the bc plane": 0.48}, "hole_density_of_states_mass_mₑ": 0.38, "effective_density_of_valence_states_at_300_K_per_cm3": 5.8e+18, "valence_top_at": "zone-boundary point k = (1, 0, 0)", "distance_to_the_next_valence_band_eV": 1.57}, "ground_state": {"method": "r²SCAN+rVV10", "program": "dft", "energy_above_hull_meV_per_atom": 88, "magnetic_order": "none"}, "notes_on_the_results": {"notes": ["The remaining notes are on the crystal's structure and ground state.", "Started from a learned potential's guess instead, DFT relaxes the crystal into another form, with space group C2 and 27.21 Å³ per atom, which is 4 meV per atom lower."]}, "run_times": {"this_property": ["r²SCAN+rVV10 single point with band energies, 6 runs (8 atoms, 108 k-points): from 12 s (bands at 103 k-points) to 44 s (bands at 320 k-points) on 16 vCPUs, summing to 1.9 min.", "BoltzTraP2, band interpolation and Boltzmann transport (8 atoms, 2 bands, 503 irreducible k-points): 25 s on 4 vCPUs (AMD EPYC).", "Together these used 33 vCPU-minutes."]}}